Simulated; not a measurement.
{"formula": "Cm(CO3)2", "space_group": "Cc", "property": "band gap", "method": {"name": "HSE06, without phonons or spin–orbit coupling", "program": "dft", "known_error": "We have no test on such magnets, and in our tests on four magnetic dioxides of actinides HSE06 missed the measured gap by 0.3 eV on average."}, "notes": ["The least direct gap is taken within one spin.", "HSE06's band edges were sought on its k-mesh, at points where the ground state's bands lie at or near their edges, and where its own levels pointed to a narrower gap. So a place that symmetry doesn't fix is usually taken from those bands, and is only rough.", "HSE06 with spin–orbit coupling isn't set up here for magnets.", "Coordinates of k are in the reciprocal axes of the conventional cell.", "The remaining notes are on the crystal's structure and ground state.", "Nearly all the compounds of Cm from which the hull is built are copies of like elements' compounds, so a missing competing phase is likelier than usual.", "A partly filled 5f shell has several states in r²SCAN, and a calculation can end in one that is up to 0.1 eV per atom above the lowest, with another gap and another ranking of the magnetic orders. An order of the 5f electrons can distort a crystal far more here than it really does: in our tests it strained a cubic one by 3.5%.", "The ground state's moments on curium are the spins alone, without the orbital moments that spin–orbit coupling brings. The real moments on curium, and their order, may be quite different, or they may vanish.", "r²SCAN puts the filled 5f levels of curium too high and the empty ones too low, so the real gap may be much wider than r²SCAN's, as it was by 1.5 to 2 eV in our tests of three dioxides.", "r²SCAN can choose the wrong magnetic order, or give one to a crystal that really has none."], "structure": {"cell": {"a": 6.679, "b": 11.489, "c": 6.284, "beta": 118.8}, "sites": [["Cm", "4a", 0, 0.1396, 0], ["C", "4a", 0.0851, 0.4238, 0.9101], ["C", "4a", 0.1301, 0.1485, 0.5253], ["O", "4a", 0.0317, 0.0588, 0.3886], ["O", "4a", 0.1602, 0.1586, 0.7364], ["O", "4a", 0.1676, 0.4745, 0.4397], ["O", "4a", 0.1844, 0.3428, 0.0629], ["O", "4a", 0.1925, 0.2275, 0.4232], ["O", "4a", 0.3965, 0.0944, 0.2202]], "relaxed_in": "r²SCAN", "starting_structure": "a guess, made by putting other elements into another crystal's structure, with its cell estimated from like compounds, by learned potentials and a fit to DFT's volumes"}, "values": {"band_gap_eV": 0.81, "gap_type": "indirect, but nearly direct", "valence_top_at": "near k = (0.66, 0, −0.2)", "conduction_bottom_at": "Γ", "least_direct_gap_eV": 0.84, "least_direct_gap_at": "near k = (0.08, 0.01, −0.15)", "band_gap_with_spin_orbit_eV": null}, "ground_state": {"method": "r²SCAN", "program": "dft", "energy_above_hull_meV_per_atom": 2, "band_gap_eV": 0.08, "band_gap_with_spin_orbit_eV": 0.0, "magnetic_order": "ferromagnetic"}, "notes_on_the_results": {"notes": ["Both edges belong to the majority spin.", "The remaining notes are on the crystal's structure and ground state.", "The crystal's relaxation began in space group I-42d with 18 atoms in the primitive cell, and didn't keep that symmetry."]}, "run_times": {"this_property": ["HSE06 single point with band energies, 5 runs (18 atoms, 36 k-points, spin-polarised): from 3.4 min (bands at 10 k-points) to 6.7 min (bands at 17 k-points) on 16 vCPUs, summing to 24 min.", "PBEsol+U single point, 2 runs (18 atoms, 20 k-points, spin-polarised): 20 to 24 s each on 4 vCPUs (Intel Xeon).", "PBEsol+U search for the lowest filling of the orbitals (18 atoms, 20 k-points, spin-polarised, light settings): 15 s on 4 vCPUs (Intel Xeon).", "Together these used 6.4 vCPU-hours."]}}